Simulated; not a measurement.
{"formula": "KNiF3", "space_group": "Pm-3m", "property": "the elastic constants, and the bulk, shear and Young's moduli", "method": {"name": "small strains, starting from the crystal as relaxed in AM05", "program": "VASP 6.6.1", "run_in": "AM05", "as_run": ["VASP strained the relaxed crystal, in AM05."], "in_general": "The cell is strained slightly along each independent direction, its atoms are relaxed, and the elastic constants are read from the stresses, in the ground state's own method and magnetic order. The moduli are Hill's means for a dense polycrystal at 0 K. They say how a perfect crystal gives at first, and nothing of when it yields or breaks. Our DFT code, VASP or ABINIT gives the forces and stresses, and our own scripts fit the constants to them. Outside our DFT code they also relax the atoms, and they correct VASP's stress for its cutoff."}, "notes": ["VASP strained the relaxed crystal, in AM05."], "values": {"bulk_modulus_in_GPa": 80, "shear_modulus_in_GPa": 41, "Young's_modulus_in_GPa": 105}, "structure": {"cell": {"a": 4.001}, "sites": [["K", "1a", 0, 0, 0], ["Ni", "1b", 0.5, 0.5, 0.5], ["F", "3c", 0, 0.5, 0.5]], "relaxed_in": "AM05", "starting_structure": "a measured one from the Crystallography Open Database"}, "notes_on_the_results": {"notes": ["Elastic constants in GPa (atoms relaxed under strains of about 1%): C₁₁ = 151, C₁₂ = 45.0, C₄₄ = 34.7.", "A polycrystal, by Hill's mean: bulk modulus 80.3 GPa, shear modulus 41.1 GPa, Young's modulus 105 GPa, Poisson's ratio 0.28."]}, "run_times": {"this_calculation": ["The learned potential PET-OMat, finite-difference Hessian to precondition DFT's relaxation, 3 runs (10 atoms): 1 s each on 4 vCPUs (AMD EPYC), summing to 3 s.", "VASP, AM05 relaxation in a fixed cell for the elastic constants, 3 runs (10 atoms, 5×5×5 k-mesh, spin-polarised, 1 step): 42 to 74 s each on 16 vCPUs, summing to 2.8 min.", "Together these used 45 vCPU-minutes."]}}